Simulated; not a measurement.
{"material": "amorphous SiO₂/largely crystalline HfO₂ with an oxide layer of 75% Tb and 25% P", "family": "dipole layers between amorphous silica and largely crystalline hafnia", "design": {"dopant": "Tb", "codopant": "P", "share": 25}, "added_cations_1e14_per_cm2": {"P": 1.81, "Tb": 5.44}, "method": "Learned potentials made this structure. NEP89 quenched the two films, and PET-MAD relaxed them, and then, with every mass set to 25 u, melted the middle of the stack at 5000 K, held it at 3200 K for 4.5 ps, cooled it to 1400 K in 9 ps and then to 100 K, and relaxed it. r²SCAN in our DFT code at 500 eV (PAW, Γ point, dipole correction) then relaxed it for up to 12 steps, towards 0.12 eV/Å. Atoms tagged 0 stayed where the potentials put them, and those tagged 2 moved as one body. The undoped stacks' and crystalline oxides' values were calculated beforehand in our DFT code, with the same PAW files. A threshold shift is the vacuum step of a blank, which is the same stack with a layer of HfO₂, less this stack's. The learned potential is poor for open 4f shells, so it melted Y in place of Tb, and only the DFT relaxation tells the two apart. There Tb is trivalent, with its 4f electrons held in the core, so their levels are left out of the gap. In trials with P alone, no chain of bonds joined the silica to the hafnia in 3 of 16 cells. The shift of such a cell is that of two separate faces with the oxide between them, and not of a bonded gate stack.", "check_against_measurements": "This method missed its check: for six elements, differences between mean shifts were 0.32 V off, where 0.25 was allowed and predicting no change gives 0.44. That supports a large change's direction, and not its size. The other quantities are unchecked. No measured shift was compared for P. No measured shift was compared for Tb.", "limits": "There is no silicon channel, gate metal or fixed charge, and the layer was put at the interface by hand. The potentials have no explicit long-range electrostatics. PET-MAD's energies favour large dipoles more than r²SCAN's do, so it probably exaggerates differences between layers. The slab's free faces can set its gap. The melt's height is fixed by an assumed volume for each oxide, which the added thickness mostly repeats.", "note": "This is one small glass. Its step scatters from glass to glass by 0.6 to 1.2 V, depending on the layer, so only the mean of many is a prediction. A state's shares are as our DFT code divides it among the atoms, and another division would give other shares.", "caution": "Some of these results are doubtful; see the notes after them.", "zero_of_the_shifts": "The blank only adds HfO₂ to HfO₂, which should shift nothing, yet its vacuum step lies 0.26 ± 0.05 V from that of the stack with no layer, for an unknown cause. So the zero of these shifts is unsure by about that much, and those from the blank were mostly more negative than the measured ones.", "threshold_shift_of_all_cells_V": {"mean": -0.314, "standard_error": 0.079, "cells": 126, "mean_from_the_stack_with_no_layer": -0.048}, "r2SCAN": {"vacuum_step_hafnia_less_silica_eV": -1.609, "slab_gap_eV": 3.964, "highest_filled_state_shares": {"Si": 0.0, "O": 0.95, "Hf": 0.04, "Tb": 0.01, "P": 0.0}, "lowest_empty_state_shares": {"Si": 0.0, "O": 0.46, "Hf": 0.54, "Tb": 0.0, "P": 0.0}, "threshold_shift_V": -0.308, "largest_force_left_eV_per_angstrom": 0.738, "dopants": {"P": {"effective_coordination_number": 3.94, "oxygen_bond_angstrom": 1.53, "share_of_its_oxygens_on_Si": 0.12, "share_of_its_oxygens_on_Hf": 0.5}, "Tb": {"effective_coordination_number": 5.04, "oxygen_bond_angstrom": 2.271, "share_of_its_oxygens_on_Si": 0.46, "share_of_its_oxygens_on_Hf": 0.5}}, "Si_O_Si_bridges": 41, "oxygens_on_one_Si": 14, "O_O_bonds": 0}, "structure_from_the_learned_potentials": {"cell_angstrom": [10.5, 10.5, 29.0], "elements": "Si Si O O Si O Si O O O O O Si O O O Si O O O O Si O O Si O O O O O Si O O O O O O Si O O Si O O O Si O O O O O O Si O Si O O O Si O Si Si O Si Si Si Si Si O Si O Si O O O O Hf O Hf O O Hf O O Hf Hf Hf O Hf Hf O Hf O O O O O O O O Hf Hf O O O Hf Hf O Hf O O O O O Hf O O Hf Hf O O O Hf O O O O O Hf O O O Hf Hf O O O O Hf Hf Hf O O O O Tb O O O O Tb Tb O Tb Tb O O O Tb O O O O P O P O", "tags": "1110110010101001010011110011100110001110111001110010000001111010000001102221222211111211211112222121222122122211211222111121112111222122112121211111111111111111111111", "positions_angstrom": [[9.998, 8.826, 10.627], [10.241, 4.335, 11.248], [9.696, 7.532, 9.702], [8.092, 8.083, 7.49], [0.174, 2.672, 8.782], [8.772, 9.817, 10.246], [3.524, 4.917, 7.516], [3.116, 3.634, 6.571], [1.002, 9.403, 10.358], [4.098, 6.416, 5.024], [4.116, 4.318, 11.73], [0.769, 2.7, 5.595], [2.038, 10.356, 11.271], [2.774, 8.664, 5.994], [2.64, 6.227, 7.157], [7.606, 1.646, 9.515], [5.498, 5.743, 5.656], [0.306, 3.911, 9.806], [1.29, 6.825, 5.068], [4.812, 10.078, 5.588], [5.255, 9.905, 10.078], [4.411, 5.217, 10.408], [0.368, 5.713, 11.766], [5.985, 8.945, 13.439], [6.309, 0.128, 5.782], [5.06, 5.32, 7.163], [5.085, 5.005, 14.21], [4.012, 6.718, 10.934], [3.507, 4.729, 9.135], [6.863, 2.955, 7.225], [2.055, 2.389, 6.551], [5.057, 1.762, 8.879], [2.964, 0.766, 10.299], [10.346, 6.828, 7.409], [1.585, 2.335, 8.109], [8.13, 5.674, 8.503], [1.077, 0.766, 12.25], [4.352, 1.845, 14.511], [5.428, 0.94, 13.742], [6.619, 6.899, 5.6], [10.272, 1.604, 12.814], [10.164, 1.4, 9.61], [7.276, 6.979, 10.9], [3.594, 10.123, 8.023], [2.75, 7.057, 5.763], [8.594, 4.759, 11.05], [5.986, 4.93, 10.005], [5.101, 2.636, 15.697], [6.418, 1.572, 5.023], [9.166, 7.465, 5.168], [8.922, 1.24, 11.927], [3.431, 10.082, 6.417], [10.021, 4.987, 5.658], [7.791, 7.989, 5.883], [2.642, 0.963, 6.053], [6.151, 4.342, 5.049], [6.517, 0.387, 7.367], [3.803, 4.516, 13.294], [10.088, 8.307, 12.151], [4.246, 0.39, 9.33], [8.795, 0.93, 10.34], [9.66, 3.036, 7.578], [7.464, 5.588, 10.071], [9.029, 7.041, 8.329], [10.364, 6.546, 5.798], [6.956, 3.012, 5.592], [6.589, 1.735, 8.253], [8.534, 3.008, 5.196], [9.867, 3.431, 6.003], [10.451, 3.194, 12.388], [6.116, 10.118, 14.502], [7.341, 9.453, 5.33], [5.962, 7.366, 23.971], [8.355, 9.115, 21.964], [3.155, 0.365, 23.918], [0.442, 0.338, 18.679], [5.633, 2.116, 22.16], [9.772, 0.362, 22.449], [5.962, 0.366, 23.971], [3.105, 9.117, 21.962], [5.508, 0.082, 17.867], [8.574, 3.004, 16.086], [0.174, 6.891, 16.711], [8.36, 1.884, 19.743], [1.604, 6.332, 15.384], [7.106, 9.115, 23.548], [0.968, 8.592, 19.091], [3.194, 1.861, 19.807], [4.52, 7.366, 22.444], [3.704, 9.274, 17.995], [9.832, 7.833, 18.202], [7.005, 1.234, 17.178], [1.299, 0.359, 16.828], [5.633, 5.615, 22.159], [3.104, 2.117, 21.962], [0.713, 0.362, 23.974], [3.104, 5.619, 21.962], [1.608, 2.298, 18.717], [8.403, 3.866, 23.923], [8.058, 5.211, 19.712], [1.858, 5.613, 23.549], [5.962, 3.867, 23.973], [0.383, 9.114, 22.161], [2.985, 7.202, 16.42], [7.107, 5.615, 23.55], [1.858, 2.113, 23.549], [6.017, 5.633, 19.465], [7.107, 2.114, 23.55], [0.712, 3.864, 23.977], [3.153, 3.865, 23.917], [8.917, 5.693, 17.998], [8.422, 7.466, 19.844], [8.354, 2.117, 21.965], [2.983, 9.064, 19.863], [1.615, 8.015, 14.316], [3.154, 7.366, 23.92], [9.77, 7.363, 22.45], [4.521, 3.866, 22.445], [4.782, 7.946, 20.258], [6.381, 8.737, 18.271], [4.136, 1.595, 18.043], [9.581, 4.812, 16.198], [0.382, 5.613, 22.162], [1.027, 4.289, 16.186], [9.849, 5.744, 14.524], [6.976, 0.287, 19.751], [0.382, 2.114, 22.164], [8.925, 0.93, 16.097], [9.306, 3.782, 20.35], [9.698, 0.458, 20.354], [0.714, 7.363, 23.974], [1.859, 9.112, 23.548], [9.77, 3.863, 22.45], [9.454, 9.617, 17.477], [8.403, 7.366, 23.924], [8.404, 0.364, 23.922], [10.054, 1.349, 14.402], [6.807, 8.838, 20.195], [4.522, 0.367, 22.446], [6.583, 3.21, 16.874], [5.632, 9.116, 22.158], [4.385, 0.19, 20.291], [8.354, 5.618, 21.964], [4.943, 4.263, 17.729], [2.7, 9.432, 15.79], [7.282, 3.445, 18.835], [9.495, 1.652, 18.087], [7.046, 6.366, 13.705], [2.97, 9.259, 12.032], [4.764, 7.272, 17.686], [5.435, 8.381, 11.465], [2.625, 5.578, 13.632], [8.916, 6.568, 12.686], [1.89, 7.341, 12.234], [3.127, 0.983, 15.12], [5.198, 9.907, 15.905], [3.477, 3.015, 13.774], [2.274, 2.385, 16.655], [5.667, 6.937, 15.741], [3.572, 5.829, 19.007], [7.637, 10.447, 14.98], [1.938, 0.254, 20.086], [6.224, 5.867, 14.851], [7.082, 4.929, 15.757], [4.701, 4.838, 19.138], [4.405, 3.709, 20.178]]}, "structure_after_r2SCAN": {"cell_angstrom": [10.5, 10.5, 29.0], "elements": "Si Si O O Si O Si O O O O O Si O O O Si O O O O Si O O Si O O O O O Si O O O O O O Si O O Si O O O Si O O O O O O Si O Si O O O Si O Si Si O Si Si Si Si Si O Si O Si O O O O Hf O Hf O O Hf O O Hf Hf Hf O Hf Hf O Hf O O O O O O O O Hf Hf O O O Hf Hf O Hf O O O O O Hf O O Hf Hf O O O Hf O O O O O Hf O O O Hf Hf O O O O Hf Hf Hf O O O O Tb O O O O Tb Tb O Tb Tb O O O Tb O O O O P O P O", "tags": "1110110010101001010011110011100110001110111001110010000001111010000001102221222211111211211112222121222122122211211222111121112111222122112121211111111111111111111111", "positions_angstrom": [[9.929, 8.838, 10.592], [10.095, 4.37, 11.204], [9.662, 7.502, 9.719], [8.092, 8.083, 7.49], [0.194, 2.756, 8.786], [8.825, 9.868, 10.01], [3.524, 4.917, 7.516], [3.116, 3.634, 6.571], [1.012, 9.24, 10.326], [4.098, 6.416, 5.024], [4.142, 3.912, 11.537], [0.769, 2.7, 5.595], [2.061, 10.205, 11.201], [2.774, 8.664, 5.994], [2.64, 6.227, 7.157], [7.611, 1.686, 9.505], [5.498, 5.743, 5.656], [0.285, 4.037, 9.768], [1.29, 6.825, 5.068], [4.812, 10.078, 5.588], [5.287, 9.836, 10.013], [4.43, 4.986, 10.36], [0.093, 5.783, 11.753], [6.647, 8.272, 13.194], [6.309, 0.128, 5.782], [5.06, 5.32, 7.163], [4.778, 4.328, 14.153], [4.023, 6.463, 10.96], [3.456, 4.645, 9.102], [6.863, 2.955, 7.225], [2.055, 2.389, 6.551], [5.064, 1.746, 8.895], [3.002, 0.663, 10.3], [10.346, 6.828, 7.409], [1.585, 2.335, 8.109], [8.13, 5.674, 8.503], [1.118, 0.68, 12.116], [4.316, 1.038, 14.076], [5.25, -0.022, 13.221], [6.619, 6.899, 5.6], [10.342, 1.568, 12.643], [10.198, 1.508, 9.658], [7.15, 6.91, 10.746], [3.594, 10.123, 8.023], [2.75, 7.057, 5.763], [8.467, 4.644, 10.968], [5.97, 4.768, 9.891], [5.361, 1.759, 15.052], [6.418, 1.572, 5.023], [9.166, 7.465, 5.168], [8.941, 1.145, 11.89], [3.431, 10.082, 6.417], [10.021, 4.987, 5.658], [7.791, 7.989, 5.883], [2.642, 0.963, 6.053], [6.151, 4.342, 5.049], [6.517, 0.387, 7.367], [3.649, 3.882, 13.058], [9.821, 8.476, 12.126], [4.282, 0.354, 9.313], [8.812, 0.95, 10.278], [9.66, 3.036, 7.578], [7.41, 5.494, 9.992], [9.029, 7.041, 8.329], [10.364, 6.546, 5.798], [6.956, 3.012, 5.592], [6.589, 1.735, 8.253], [8.534, 3.008, 5.196], [9.867, 3.431, 6.003], [10.454, 3.157, 12.244], [6.326, 9.529, 14.152], [7.341, 9.453, 5.33], [5.66, 6.675, 23.452], [8.052, 8.424, 21.445], [2.852, -0.326, 23.399], [0.242, -0.302, 18.282], [5.331, 1.425, 21.641], [9.469, -0.329, 21.93], [5.66, -0.325, 23.452], [2.803, 8.426, 21.442], [5.502, -0.599, 17.448], [8.446, 2.456, 15.759], [-0.012, 6.349, 16.327], [8.065, 1.192, 19.164], [1.31, 5.746, 14.895], [6.804, 8.424, 23.029], [0.828, 7.981, 18.629], [3.105, 1.217, 19.17], [4.218, 6.675, 21.925], [3.52, 8.68, 17.451], [9.635, 7.208, 17.851], [7.065, 0.643, 17.059], [0.695, -0.276, 16.177], [5.331, 4.924, 21.64], [2.802, 1.426, 21.443], [0.41, -0.328, 23.455], [2.802, 4.928, 21.443], [1.586, 1.558, 17.963], [8.1, 3.176, 23.404], [7.822, 4.552, 19.277], [1.556, 4.922, 23.03], [5.66, 3.176, 23.454], [0.081, 8.423, 21.642], [2.737, 6.59, 15.908], [6.805, 4.924, 23.03], [1.555, 1.422, 23.03], [5.773, 5.021, 18.942], [6.805, 1.424, 23.03], [0.41, 3.173, 23.458], [2.851, 3.175, 23.398], [8.687, 5.129, 17.589], [8.287, 6.773, 19.517], [8.052, 1.426, 21.446], [2.797, 8.439, 19.35], [1.403, 7.487, 13.873], [2.852, 6.675, 23.401], [9.468, 6.672, 21.93], [4.219, 3.176, 21.926], [4.486, 7.248, 19.751], [6.214, 7.969, 17.85], [4.285, 0.976, 17.592], [9.253, 4.365, 15.77], [0.08, 4.923, 21.643], [0.707, 3.814, 15.612], [9.436, 5.46, 14.2], [6.751, -0.478, 19.355], [0.08, 1.423, 21.645], [9.045, 0.467, 15.778], [9.068, 3.102, 19.848], [9.447, -0.215, 19.837], [0.412, 6.672, 23.455], [1.557, 8.421, 23.029], [9.468, 3.172, 21.931], [9.191, 8.99, 17.222], [8.101, 6.675, 23.405], [8.101, -0.327, 23.403], [10.323, 1.337, 14.259], [6.577, 8.094, 19.764], [4.22, -0.324, 21.927], [6.444, 2.533, 16.465], [5.33, 8.426, 21.639], [4.175, -0.494, 19.793], [8.052, 4.927, 21.445], [4.777, 3.644, 17.165], [2.341, 8.797, 15.407], [7.001, 2.832, 18.464], [9.468, 1.166, 17.704], [6.703, 5.486, 13.176], [2.972, 9.059, 11.935], [4.537, 6.62, 17.169], [5.371, 8.267, 11.363], [2.424, 4.905, 13.274], [8.52, 6.79, 12.65], [1.89, 7.04, 11.838], [3.073, 0.292, 14.816], [5.44, 9.284, 15.509], [3.438, 2.288, 13.41], [1.649, 1.779, 15.792], [5.6, 6.37, 15.28], [3.328, 5.137, 18.437], [7.752, 10.202, 14.539], [1.773, -0.334, 19.575], [6.024, 5.196, 14.459], [6.936, 4.317, 15.381], [4.488, 4.191, 18.578], [4.19, 3.066, 19.629]]}, "notes_on_the_results": {"known_limit": "Where our DFT code holds a lanthanide's 4f shell in the core, it uses pslibrary's PAW files with an added f projector. That projector was set by agreement with VASP, so a repeat in VASP isn't wholly independent. "}, "run_times": ["melt and quench of 2 cells with the learned potential PET-MAD, 64 runs (166 atoms): 2,420 to 5,360 s each on 4 vCPUs (AMD EPYC, Intel Xeon).", "r²SCAN relaxation in our DFT code, 128 runs (166 atoms): 146 to 1,028 s each on 16 vCPUs (AMD EPYC, Intel Xeon).", "HSE06 single point in our DFT code, 4 runs (166 atoms): 544 to 955 s each on 16 vCPUs (AMD EPYC, Intel Xeon)."]}